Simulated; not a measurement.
{"formula": "Ca[B(OH)4]2", "space_group": "P-1", "property": "spin–orbit splittings at the band edges", "method": {"name": "r²SCAN with spin–orbit coupling", "program": "dft", "known_error": "In our tests on 11 semiconductors with no atom heavier than tellurium, r²SCAN's split-off energies were typically 5% under the measured ones (in Carrier and Wei, arXiv:cond-mat/0403409), while its gaps are usually too narrow, and its spin splittings have had only one test against measurement (Sakano et al., arXiv:1205.3005)."}, "notes": ["The bands, and so the gap, were made self-consistent with spin–orbit coupling, with no atom moved.", "The crystal has an inversion, which with time reversal keeps every level twofold, so no band's spins are split.", "Coordinates of k are in the reciprocal axes of the conventional cell.", "The remaining notes are on the crystal's structure and ground state.", "The gap in r²SCAN+rVV10 is typically 20 to 30% too narrow, by our tests."], "values": {"r²SCAN_gap_without_the_coupling_eV": 6.45, "r²SCAN_gap_with_the_coupling_eV": 6.45, "valence_top_at": "zone-boundary point k = (0.5, 0, 0.5)", "conduction_bottom_at": "Γ", "valence_spin_splitting_meV": 0, "valence_spin_splitting_coefficient_α_eV_Å": 0, "conduction_spin_splitting_meV": 0, "conduction_spin_splitting_coefficient_α_eV_Å": 0}, "structure": {"cell": {"a": 5.625, "b": 7.656, "c": 7.851, "alpha": 64.62, "beta": 72.63, "gamma": 71.31}, "sites": [["Ca", "2i", 0.1526, 0.2331, 0.322], ["H", "2i", 0.0693, 0.7305, 0.9599], ["H", "2i", 0.1256, 0.7969, 0.2889], ["H", "2i", 0.1393, 0.3599, 0.7108], ["H", "2i", 0.3317, 0.4645, 0.45], ["H", "2i", 0.3733, 0.7915, 0.5758], ["H", "2i", 0.4111, 0.8466, 0.059], ["H", "2i", 0.4545, 0.3955, 0.0363], ["H", "2i", 0.4467, 0.0465, 0.7936], ["B", "2i", 0.1756, 0.9677, 0.7345], ["B", "2i", 0.4076, 0.4261, 0.7868], ["O", "2i", 0.0137, 0.139, 0.1183], ["O", "2i", 0.0608, 0.1815, 0.6642], ["O", "2i", 0.1947, 0.4788, 0.6891], ["O", "2i", 0.233, 0.9092, 0.5638], ["O", "2i", 0.3085, 0.4504, 0.9733], ["O", "2i", 0.4123, 0.9241, 0.8016], ["O", "2i", 0.4167, 0.4347, 0.3338], ["O", "2i", 0.4473, 0.7778, 0.1892]], "relaxed_in": "r²SCAN+rVV10", "starting_structure": "a calculated one from the Materials Project"}, "ground_state": {"method": "r²SCAN+rVV10", "program": "dft", "energy_above_hull_meV_per_atom": 19, "magnetic_order": "none"}, "notes_on_the_results": {"notes": ["Without the coupling, neither edge is a threefold level that lies clear of the other bands, so no split-off energy is given.", "The remaining notes are on the crystal's structure and ground state.", "Another structure of this formula, one from the Materials Project in space group P-1 too but with its atoms arranged differently, lies 15 meV per atom below the crystal."]}, "run_times": {"this_property": ["r²SCAN single point, 2 runs (38 atoms): 4 s (36 k-points) and 18 s (160 k-points) on 16 vCPUs (AMD EPYC).", "r²SCAN single point with band energies, 2 runs (38 atoms, 36 k-points): 10 s (bands at 37 k-points) and 13 s (bands at 143 k-points) on 16 vCPUs (AMD EPYC).", "r²SCAN+SOC single point with band energies (38 atoms, 36 k-points, with a search for the band edges over many further k-points): 19 s on 16 vCPUs (AMD EPYC).", "Together these used 17 vCPU-minutes."]}}